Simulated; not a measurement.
{"film": "amorphous SiO₂ of low density", "guest": "Au", "charge": "+1", "method": "Plane-wave PAW DFT in our DFT code, at Γ, in fixed periodic cells with one added atom of the guest. Many starts were proposed by a learned potential, and r²SCAN found every structure here, with a cutoff of 330 eV, coarse grids and a held total spin. Energies are single points at those structures, with a free spin and the program's search for lower electronic states, in r²SCAN, r²SCAN+rVV10 and PBEsol at 570 eV, and in HSE06 and DD-PBE0 at 510 eV. (The cutoffs are smooth, and the program's warnings quote their upper ends, 10% higher.) Another method may prefer another site, spin or path than r²SCAN's. DD-PBE0 is PBE0 with 1/ε∞ of exact exchange, here 0.51. A full shell with a wide gap was tested for a magnetic state only in r²SCAN. There is no spin–orbit coupling, and no thermal or zero-point term. A cell's highest filled and lowest empty Kohn–Sham levels are given where they lie at the guest, shifted for its images, which can put them outside the gap.", "cells": "The film is modelled by 5 periodic cells, with no surface, which were chosen from 12 for a low energy and a wide gap. Each was built from chosen groups, with no dangling bond, by Wooten, Winer and Weaire's bond switching on our own rough springs, at a chosen 1.8 g/cm³, so its chemistry is assumed, and a deposited film has more defects. The learned potential PET-MAD-S 1.6 then relaxed each, with or without a brief anneal, and kept whichever of 60 or more local disturbances lowered it, and r²SCAN+rVV10 relaxed it to zero stress. This record uses 2 of them.", "check_against_measurements": "This film and charge haven't been checked. In the method's main check, which it missed, singly charged ions' barriers in SiO₂ and As₂Se₃ were about a quarter too low. Six looser comparisons were from 56% too low to 31% too high, and four disputed or doubtful measurements were missed by factors of 2 to 9.", "known_errors": "Cells' barriers scatter by a median 21% of their mean. A missed chain leaves a barrier too high, and a missed site too low. Searched twice as hard from another seed, 11 barriers under 2.8 eV moved by a mean of 7% (37% at worst). Higher ones are usually too high: 11 moved by a mean of 12% (39% at worst), mostly downwards. The RPA, at r²SCAN's structures, differed from 113 full shells' barriers by a mean of 4%, and VASP's r²SCAN from 14 barriers by 1%. In cells four times as large, 9 barriers at charge +1 moved by a mean of 1.4%, and 3 other saddles weren't found again. Real films have rarer and deeper traps, and other defects, than a few small cells do.", "film_alone": {"atoms_in_a_cell": {"Si": 36, "O": 72}, "density_g_per_cm3": 1.97, "r²SCAN_permittivity_at_Γ_as_a_median_of_three_cells": {"static": 3.31, "optical": 1.98}, "gap_at_Γ_eV": {"r²SCAN": 6.48, "r²SCAN+rVV10": 6.36, "PBEsol": 5.73, "HSE06": 7.53, "DD-PBE0": 10.99}}, "definitions": "A cell's barrier is the highest top on the lowest chain of hops found that takes the guest from its lowest site to a site at least 10 Å away, and counts from the lowest site. The search, in r²SCAN, pulled the guest from the low sites in many directions, ran elastic bands between some of them, converged the saddles that mattered, and relaxed to both sides of each. The other methods were run only at the first site and r²SCAN's one or two highest tops, so they can miss their own highest. It's that atom's own barrier, with no field and no other defect. The charge is the whole cell's, and the barrier has no correction for its images. The film's strain energy is that of its atoms as they stand, with the guest taken away, over the untouched film. Its lasting change compares the last site with the first, each emptied and relaxed. Two of the film's atoms count as bonded up to 0.33 Å over their covalent radii's sum, unless both are Si, Ge, B or P and they share two or more N, O or C neighbours. A bond is listed as broken or made only if their distance also changes by over 0.5 Å, and a metal's contacts with metals, Si or Ge aren't listed.", "this_charge's_mean_energy_over_the_stablest_at_mid-gap_eV": {"r²SCAN": 0.0, "HSE06": 0.0}, "mean_barrier_eV": {"r²SCAN": 0.98, "r²SCAN+rVV10": 1.02, "PBEsol": 1.04, "HSE06": 0.84, "DD-PBE0": 0.74}, "methods_spread_percent_of_r²SCAN's": 31, "methods_agree_on_the_cells'_order": false, "rates": {"about": "log₁₀ of the rate a second of such a move, from each method's mean barrier, with an assumed prefactor of 10¹³ a second, no field, and the film and the charge unchanged. An error of 0.2 eV is 1.5 powers of ten at 400 °C.", "100 °C": {"r²SCAN": -0.2, "r²SCAN+rVV10": -0.8, "PBEsol": -1.0, "HSE06": 1.7, "DD-PBE0": 3.0, "r²SCAN's_slowest_and_fastest_cells": [-1.0, 0.6]}, "400 °C": {"r²SCAN": 5.7, "r²SCAN+rVV10": 5.4, "PBEsol": 5.2, "HSE06": 6.7, "DD-PBE0": 7.5, "r²SCAN's_slowest_and_fastest_cells": [5.2, 6.1]}}, "by_cell": {"cell 1": {"search": "247 pulls and 17 bands met 54 sites and 14 converged saddles, in 5,422 force calls, of which the last 3,685 gained little or nothing.", "barrier_eV": {"r²SCAN": 1.04, "r²SCAN+rVV10": 1.14, "PBEsol": 1.12, "HSE06": 0.79, "DD-PBE0": 0.71}, "r²SCAN": {"lowest_site": {"film's_bonds_changed": "none", "neighbours_Å": "O 2.07, O 2.08", "guest's_Bader_charge_e": 0.55, "cell's_moment_μB": 0, "highest_filled_level": {"over_the_film's_valence_edge_eV": -0.19, "share_on_the_guest": 0.69}, "lowest_empty_level": {"over_the_film's_valence_edge_eV": 4.23, "share_on_the_guest": 0.43}, "film's_strain_energy_eV": 0.61, "atoms_within_3.6_Å_of_the_guest_xyz": "O 0.86 -1.87 0.19; O -1.20 1.69 -0.15; O -2.92 -0.31 -0.50; O 1.63 0.51 -2.44; O -1.97 -1.37 1.79; O -1.62 -2.55 -0.56; O 0.98 2.78 0.88; Si 2.51 -1.72 0.52; Si -2.84 1.23 -0.07; Si -2.65 -1.67 0.33; Si -0.13 -3.13 -0.38; Si -0.59 3.06 0.65; O 3.10 -0.74 -0.62; O 2.70 -1.06 1.98"}, "highest_top": {"distance_from_the_lowest_site_Å": 6.2, "film's_bonds_changed_since_then": "none", "neighbours_Å": "O 2.34, O 2.40", "guest's_Bader_charge_e": 0.69, "cell's_moment_μB": 0, "highest_filled_level": {"over_the_film's_valence_edge_eV": -0.6, "share_on_the_guest": 0.69}, "lowest_empty_level": {"over_the_film's_valence_edge_eV": 1.85, "share_on_the_guest": 0.73}, "film's_strain_energy_eV": 0.37, "atoms_within_3.6_Å_of_the_guest_xyz": "O -1.82 1.48 -0.07; O 1.52 1.72 -0.69; O 0.75 1.87 1.83; Si -2.35 1.03 -1.59; O -2.71 -0.53 -1.40; Si 1.36 2.74 0.60; O -1.24 1.25 -2.73"}, "hops": [{"top_eV": 0.62, "neighbours_at_the_top_Å": "O 2.42, O 2.48, O 2.50, O 2.60", "next_site_eV": 0.02, "neighbours_there_Å": "O 2.06, O 2.11", "guest_moves_Å": 2.8, "film's_largest_move_Å": 0.3}, {"top_eV": 0.76, "neighbours_at_the_top_Å": "O 2.15, O 2.44, O 2.54", "next_site_eV": 0.32, "neighbours_there_Å": "O 2.11, O 2.12", "guest_moves_Å": 2.6, "film's_largest_move_Å": 0.4, "lesser_sites_passed": 1}, {"top_eV": 1.04, "neighbours_at_the_top_Å": "O 2.34, O 2.40", "next_site_eV": 0.54, "neighbours_there_Å": "O 2.18, O 2.19", "guest_moves_Å": 4.8, "film's_largest_move_Å": 0.2, "lesser_sites_passed": 3}, {"top_eV": 0.99, "neighbours_at_the_top_Å": "O 2.29, O 2.59", "next_site_eV": 0.52, "neighbours_there_Å": "O 2.17, O 2.17", "guest_moves_Å": 3.5, "film's_largest_move_Å": 0.8, "lesser_sites_passed": 1}], "film's_bonds_changed_at_the_end": "none", "lasting_change_in_the_film_eV": 0.0}}, "cell 2": {"search": "431 pulls and 15 bands met 73 sites and 33 converged saddles, in 9,548 force calls, of which the last 3,662 gained little or nothing.", "barrier_eV": {"r²SCAN": 0.92, "r²SCAN+rVV10": 0.89, "PBEsol": 0.95, "HSE06": 0.89, "DD-PBE0": 0.76}, "r²SCAN": {"lowest_site": {"film's_bonds_changed": "none", "neighbours_Å": "O 2.08, O 2.09", "guest's_Bader_charge_e": 0.57, "cell's_moment_μB": 0, "highest_filled_level": {"over_the_film's_valence_edge_eV": -0.38, "share_on_the_guest": 0.72}, "lowest_empty_level": {"over_the_film's_valence_edge_eV": 4.09, "share_on_the_guest": 0.46}, "film's_strain_energy_eV": 0.69, "atoms_within_3.6_Å_of_the_guest_xyz": "O -0.21 -1.67 1.23; O 0.20 1.71 -1.19; Si 0.80 2.93 -0.20; O 2.00 2.25 0.56; Si -1.26 -2.78 0.50; O 2.70 -1.35 -0.98; O -1.24 -2.77 -1.11; O -1.59 1.82 2.24; O -0.04 0.31 -3.31; Si 0.11 -1.68 2.92; Si 0.25 1.82 -2.88; O -0.58 -0.34 3.42"}, "highest_top": {"distance_from_the_lowest_site_Å": 6.7, "film's_bonds_changed_since_then": "none", "neighbours_Å": "O 2.39, O 2.53", "guest's_Bader_charge_e": 0.64, "cell's_moment_μB": 0, "highest_filled_level": {"over_the_film's_valence_edge_eV": -0.41, "share_on_the_guest": 0.72}, "lowest_empty_level": {"over_the_film's_valence_edge_eV": 2.67, "share_on_the_guest": 0.57}, "film's_strain_energy_eV": 0.42, "atoms_within_3.6_Å_of_the_guest_xyz": "O 2.36 0.11 0.32; O 1.42 -0.93 -1.88; O -1.72 -0.09 -2.03; O 0.88 2.53 -0.31; O -2.66 -0.33 0.34; O -1.71 2.09 0.23; Si -2.64 1.07 1.13; Si 2.80 -0.76 -1.05; Si -2.70 -1.01 -1.12; Si -0.51 3.17 0.28; O -1.99 -2.44 -0.88; O -1.94 0.84 2.54; O 2.03 0.06 2.97"}, "hops": [{"top_eV": 0.68, "neighbours_at_the_top_Å": "O 2.09, O 2.34, O 2.54", "next_site_eV": 0.31, "neighbours_there_Å": "O 2.06, O 2.13", "guest_moves_Å": 3.7, "film's_largest_move_Å": 0.2, "lesser_sites_passed": 3}, {"top_eV": 0.72, "neighbours_at_the_top_Å": "O 2.13, O 2.50, O 2.54", "next_site_eV": 0.47, "neighbours_there_Å": "O 2.12, O 2.16", "guest_moves_Å": 1.3, "film's_largest_move_Å": 0.4}, {"top_eV": 0.83, "neighbours_at_the_top_Å": "O 2.20, O 2.52, O 2.55", "next_site_eV": 0.6, "neighbours_there_Å": "O 2.15, O 2.18", "guest_moves_Å": 1.2, "film's_largest_move_Å": 0.6}, {"top_eV": 0.83, "neighbours_at_the_top_Å": "O 2.19, O 2.38", "next_site_eV": 0.48, "neighbours_there_Å": "O 2.08, O 2.08", "guest_moves_Å": 1.5, "film's_largest_move_Å": 0.4}, {"top_eV": 0.92, "neighbours_at_the_top_Å": "O 2.39, O 2.53", "next_site_eV": 0.29, "neighbours_there_Å": "O 2.13, O 2.16", "guest_moves_Å": 3.7, "film's_largest_move_Å": 0.5, "lesser_sites_passed": 2}, {"top_eV": 0.85, "neighbours_at_the_top_Å": "O 2.34, O 2.41, O 2.48, O 2.52", "next_site_eV": 0.69, "neighbours_there_Å": "O 2.15, O 2.16", "guest_moves_Å": 2.3, "film's_largest_move_Å": 0.7, "lesser_sites_passed": 1}], "film's_bonds_changed_at_the_end": "none", "lasting_change_in_the_film_eV": 0.0}}}, "run_times": ["further relaxations at one charge, in r²SCAN at the searches' cutoff, in our DFT code, 2 runs (109 atoms): 49 to 50 s each on one H100.", "a stretch of the search for hops, in r²SCAN at the searches' cutoff, in our DFT code, 3 runs (109 atoms): 466 to 624 s each on one H100.", "single points in r²SCAN, with the search for lower states, in our DFT code, 6 runs (108 to 109 atoms): 138 to 597 s each on 8 vCPUs (AMD EPYC 9755).", "single points in r²SCAN, then r²SCAN+rVV10, then PBEsol, with the search for lower states, in our DFT code, 6 runs (109 atoms): 130 to 187 s each on 8 vCPUs (AMD EPYC 9755).", "single points in HSE06, then DD-PBE0, with the search for lower states, in our DFT code, 6 runs (109 atoms): 15 to 28 s each on one H100.", "relaxations of the film with the guest taken out, in r²SCAN at the searches' cutoff, in our DFT code, 2 runs (108 atoms): 121 to 215 s each on 4 vCPUs (AMD EPYC 9755).", "bands that could complete a lower chain, in r²SCAN at the searches' cutoff, in our DFT code (109 atoms): 40 s on one H100."]}